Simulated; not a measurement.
{"fragment": "Pt(CH2CHCH2)(CH2CCH2)", "formula": "PtC6H9", "face": "Pt(111)", "about": "Part of a network of reactions for the thermal atomic layer deposition of Pt on itself. The slab was cut from the crystal at rev-vdW-DF2's lattice (a = 3.954 Å), and is 6.8 Å thick, with its lowest 50% of atoms held. In rev-vdW-DF2's tests of this slab with Cl, CO and an adatom, a finer k-mesh than the energies' moved an energy of adsorption by up to 0.02 eV (1.5%), a wider cell (where the site was the same) by 0.03 eV (1.7%), and more held layers by 0.04 eV (2.7%), where the percentages are of those energies' mean size.", "method": "Plane-wave PAW DFT. rev-vdW-DF2 made the structures and vibrations, from starts that learned potentials proposed, and r²SCAN+rVV10, optB88-vdW and RPBE are single points on those structures. optB88-vdW is close kin to rev-vdW-DF2, so their agreement shows little, and RPBE has no dispersion, so it binds large fragments too weakly. A star marks what is adsorbed. Each fragment is alone in its cell on a clean face, where a film that grows is crowded and rough. Energies are electronic, with no zero-point energy unless they say so. The slab is Pt76, with its lowest 38 atoms held, in a cell of 1.29 nm² by 25 Å, with a dipole correction. Its k-mesh is 2×2 shifted for structures and 3×3 shifted for energies, which are extrapolated from a Gaussian smearing of 0.2 eV. Each energy had a search for lower electronic states. rev-vdW-DF2's also tested for a magnet, and the other methods have spin only where it found one. Free molecules and solids were relaxed in rev-vdW-DF2 too, in cells and meshes of their own, and each method has one cutoff for them and the slab. Atoms count as bonded within 1.22 times the sum of their covalent radii plus 0.1 Å, and hollows of different stacking aren't told apart. Wavenumbers are with the slab held still, so by the reduced mass the stretch of a bond to one of its atoms is too low, by up to about half where that atom is much the lighter.", "search": "The learned potential PET-MAD relaxed 112 starts, which were made by docking it at random sites. It then tried 96 changes to the lowest. Another learned potential relaxed 144 more starts. DFT relaxed 5 of the proposed structures.", "known_errors": ["Against 9 binding energies of H, O and small molecules on Ru, Rh and Ir, derived from measurements, the mean absolute error was 0.33 eV (29% of the mean size) in rev-vdW-DF2, 0.49 (43%) in r²SCAN+rVV10, 0.33 (29%) in optB88-vdW and 0.29 (25%) in RPBE. In rev-vdW-DF2, all of them were too strong. RPBE's error is mostly that of NH₃ and two alkanes, which it binds too weakly or not at all. In rev-vdW-DF2, 7 differences between them of over 0.2 eV (0.61 on average) were 25% off, and 100% had the right sign. So rev-vdW-DF2 missed our pass mark (0.2 eV and 25%, with differences under 50% off and 85% right in sign). Trends between faces are barely tested. No measured case had a halogen, a precursor or a large ligand, or was on Mo or a compound.", "In all 26 whole reactions that were checked against tabulated enthalpies (of metal halides, carbonyls and RuO₄), all four methods put the way from the gaseous precursor to the film too far uphill, by a mean 1.6 to 1.9 eV a molecule (47% to 57% of the mean size). Their spread doesn't show this error, and how it's shared among the steps is unknown.", "A random 75 early fragments were searched again, about three times as hard and from another seed. In rev-vdW-DF2 that found a state over 0.1 eV lower (3% of a mean formation energy) in 6 of them, by at most 0.8 eV. The larger ones among them had had about 50 to 65 starts on PET-MAD, where later ones have 112."], "first_starts_that_became_something_else_on_PET-MAD": {"Pt(CH2CCH2)* + CH2CHCH2*": 2, "PtH(CH2CCH2)2*": 1}, "formation_energy_eV": {"reaction": "Pt(solid) + 6 CH4(g) → Pt(CH2CHCH2)(CH2CCH2)* + 7.5 H2(g)", "rev-vdW-DF2": 4.79, "r²SCAN+rVV10": 5.04, "optB88-vdW": 4.77, "RPBE": 6.99, "range": "2.22 eV, 41% of their mean size (0.27 eV without RPBE)", "signs": "agree"}, "in_rev-vdW-DF2": {"bonded": "Pt to 3 Pt; C to 1 Pt (×3)", "bonds_to_the_slab_Å": {"Pt1–Pt(s)": [2.63, 2.64, 2.66], "C2–Pt(s)": [2.1], "C10–Pt(s)": [2.1], "C13–Pt(s)": [1.97]}, "own_bonds_Å": {"Pt1–C5": 2.23, "C2–C5": 1.48, "Pt1–C7": 2.13, "C5–C7": 1.42, "C10–C13": 1.48, "Pt1–C14": 2.22, "C13–C14": 1.42}, "bader_charge_e": 0.19, "bader_charges_e": {"Pt1": 0.17, "C2": -0.04, "C5": -0.04, "C7": -0.09, "C10": -0.06, "C13": -0.08, "C14": -0.07}, "work_function_eV": {"clean": 5.95, "with_it": 4.73}, "d_band_centre_of_the_bonded_atoms_when_clean_eV": -2.18, "largest_move_of_a_slab_atom_Å": 0.2, "wavenumbers_cm-1": "71 77 108 132 136 153 198 216 288 312 326 388 414 445 454 556 593 656 714 758 760 882 899 917 939 956 993 999 1005 1049 1110 1168 1197 1266 1346 1351 1403 1421 1451 2922 2931 2985 2986 2999 3004 3041 3074 3088", "poses_and_their_eV_above_it_on_the_structures_mesh": [["Pt to 3 Pt; C to 1 Pt (×3)", 0.0], ["Pt to 3 Pt; C to 1 Pt (×3)", 0.06], ["Pt to 3 Pt; C to 1 Pt (×4)", 0.2], ["Pt to 3 Pt; C to 1 Pt (×4)", 0.25]], "structure_Å": "Pt1 0.00 0.00 2.02; C2 1.97 -2.44 2.29; H3 2.98 -2.79 2.55; H4 1.22 -3.19 2.57; C5 1.71 -1.12 2.91; H6 2.55 -0.42 2.90; C7 0.66 -0.89 3.84; H8 0.77 -0.11 4.59; H9 0.02 -1.73 4.13; C10 -2.74 -2.21 2.12; H11 -1.93 -2.71 2.68; H12 -3.72 -2.43 2.56; C13 -2.56 -0.74 1.97; C14 -2.01 0.12 2.95; H15 -1.97 -0.27 3.97; H16 -2.23 1.19 2.87; Pt(s) -0.54 -1.44 -0.11; Pt(s) -0.87 1.48 0.01; Pt(s) 1.74 0.36 0.04; Pt(s) 2.04 -2.45 0.19; Pt(s) -2.82 -3.00 0.18; Pt(s) -3.13 -0.19 0.17"}, "run_times": ["a search for a fragment's poses with the learned potential PET-MAD (92 atoms): 816 s on 16 vCPUs (AMD EPYC).", "relaxations with a learned potential, and not DFT (92 atoms): 31 s on one shared H100.", "rev-vdW-DF2 relaxation of a slab, 6 runs (76 to 92 atoms): 85 to 438 s each on 16 vCPUs (AMD EPYC, Intel Xeon).", "rev-vdW-DF2 single point on a slab, with a search for lower electronic states, 3 runs (76 to 92 atoms): 26 to 482 s each on 16 vCPUs (AMD EPYC).", "r²SCAN+rVV10 single point on a slab, with a search for lower electronic states, 2 runs (76 to 92 atoms): 201 to 256 s each on 16 vCPUs (AMD EPYC).", "optB88-vdW single point on a slab, with a search for lower electronic states, 2 runs (76 to 92 atoms): 106 to 212 s each on 16 vCPUs (AMD EPYC, Intel Xeon).", "RPBE single point on a slab, with a search for lower electronic states, 2 runs (76 to 92 atoms): 83 to 88 s each on 16 vCPUs (AMD EPYC, Intel Xeon).", "rev-vdW-DF2 force constants of an adsorbate by finite differences in the DFT code, 3 runs (92 atoms): 760 to 2,207 s each on 16 vCPUs (AMD EPYC, Intel Xeon)."]}